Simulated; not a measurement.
{"material": "amorphous SiO₂/largely crystalline HfO₂ with an oxide layer of Zr, at 3.6×10¹⁴ cations/cm²", "family": "thinner and thicker dipole layers between amorphous silica and largely crystalline hafnia", "design": {"dopant": "Zr", "codopant": null, "share": 50, "cations": 4}, "added_cations_1e14_per_cm2": {"Zr": 3.63}, "method": "Learned potentials made this structure. NEP89 quenched the two films, and PET-MAD relaxed them, and then, with every mass set to 25 u, melted the middle of the stack at 5000 K, held it at 3200 K for 4.5 ps, cooled it to 1400 K in 9 ps and then to 100 K, and relaxed it. r²SCAN at 500 eV (PAW, Γ point, dipole correction) then relaxed it for up to 12 steps, towards 0.12 eV/Å. Atoms tagged 0 stayed where the potentials put them, and those tagged 2 moved as one body. The undoped stacks' and crystalline oxides' values were calculated beforehand in the DFT code, with the same PAW files. A threshold shift is the vacuum step of a blank, which is the same stack with a layer of HfO₂, less this stack's. The blank's layer has as many cations as this one. What HSE06 adds to the blank is taken from a blank with eight. No cell was tested for whether bonds still join the silica to the hafnia.", "check_against_measurements": "At this dose the method failed its check. With La, Al and Y, mean shifts from the blank were 0.165 V off, where predicting no shift gives 0.166, though the three came out in the measured order. From the stack with no layer, which wasn't the check's zero, they were 0.05 V off. The measured values were interpolated or scaled from other doses, and the other elements and quantities are unchecked at this one. No measured shift was compared for Zr.", "limits": "There is no silicon channel, gate metal or fixed charge, and the layer was put at the interface by hand. The potentials have no explicit long-range electrostatics. PET-MAD's energies favour large dipoles more than r²SCAN's do, so it probably exaggerates differences between layers. The slab's free faces can set its gap. The melt's height is fixed by an assumed volume for each oxide, which the added thickness mostly repeats.", "note": "This is one small glass. Its step scatters from glass to glass by 0.6 to 1.2 V, depending on the layer, so only the mean of many is a prediction. A state's shares are as the DFT code divides it among the atoms, and another division would give other shares.", "zero_of_the_shifts": "The blank only adds HfO₂ to HfO₂, which should shift nothing, yet its vacuum step lies 0.21 ± 0.05 V from that of the stack with no layer, for an unknown cause. So the zero of these shifts is unsure by about that much, and those from the blank were mostly more negative than the measured ones. This layer's mean shift is negative from the blank and positive from the stack with no layer, so the calculation doesn't show which way it moves a threshold.", "threshold_shift_of_all_cells_V": {"mean": -0.005, "standard_error": 0.066, "cells": 126, "mean_from_the_stack_with_no_layer": 0.207}, "r2SCAN": {"vacuum_step_hafnia_less_silica_eV": -2.242, "slab_gap_eV": 3.73, "highest_filled_state_shares": {"O": 0.96, "Si": 0.03, "Hf": 0.0, "Zr": 0.01}, "lowest_empty_state_shares": {"O": 0.51, "Si": 0.0, "Hf": 0.48, "Zr": 0.01}, "threshold_shift_V": 1.583, "largest_force_left_eV_per_angstrom": 0.119, "dopants": {"Zr": {"effective_coordination_number": 4.8, "oxygen_bond_angstrom": 2.052, "share_of_its_oxygens_on_Si": 0.62, "share_of_its_oxygens_on_Hf": 0.38}}, "Si_O_Si_bridges": 40, "oxygens_on_one_Si": 16, "O_O_bonds": 0}, "structure_from_the_learned_potentials": {"cell_angstrom": [10.5, 10.5, 28.0], "elements": "O O Si O O Si O O O O Si Si O Si O O Si Si Si O Si O O O Si Si O O O O Si Si O O O O Si O O O O O Si O Si Si O Si O O O O Si O O O O O O O O Si O Si Si Si O O Si O O O O O Hf O O O O O O Hf Hf Hf Hf O Hf Hf O O O O O O O Hf O Hf O O O O O O Hf O Hf Hf O O Hf O Hf O O O O O Hf Hf Hf O O Hf O O O Hf O O O Hf Hf O O Hf O O O O Hf Hf O O Zr Zr Zr O O O O O O Zr O O", "tags": "100111001101111001110010100101000110100000010100001100010110011111110101211221212111122111112222212112211222112221221111111122221112212212112222111111111111", "positions_angstrom": [[8.496, 6.029, 12.877], [4.109, 6.675, 7.413], [1.584, 4.051, 7.936], [8.87, 9.917, 12.259], [6.685, 5.128, 11.329], [1.714, 2.837, 10.624], [2.352, 7.379, 5.659], [8.678, 5.124, 7.553], [7.07, 1.118, 11.606], [8.28, 3.842, 9.533], [1.629, 8.667, 6.38], [6.907, 5.57, 12.873], [2.067, 6.555, 12.999], [1.631, 8.801, 9.569], [6.404, 9.004, 11.858], [1.655, 8.47, 8.006], [7.398, 9.168, 8.469], [2.39, 7.868, 12.068], [7.534, 10.055, 11.418], [2.964, 1.985, 10.015], [3.836, 0.393, 6.238], [2.869, 3.189, 7.468], [3.874, 3.844, 14.043], [0.127, 3.354, 7.772], [4.392, 2.353, 13.747], [7.943, 5.652, 6.189], [7.91, 9.407, 5.369], [2.062, 7.53, 10.509], [6.96, 10.434, 7.549], [2.822, 9.876, 9.828], [5.672, 6.67, 7.832], [6.789, 10.482, 5.928], [5.194, 10.15, 5.688], [0.268, 9.431, 10.076], [5.97, 6.835, 13.273], [5.534, 3.272, 6.594], [9.399, 6.131, 14.179], [0.074, 8.82, 5.892], [6.182, 8.06, 8.528], [6.534, 6.389, 6.501], [7.602, 4.289, 5.317], [2.514, 9.981, 5.986], [3.943, 3.288, 6.238], [1.551, 9.141, 12.587], [9.007, 8.393, 6.095], [5.413, 8.317, 12.911], [3.984, 0.674, 7.843], [2.973, 6.073, 6.407], [8.116, 2.613, 7.219], [3.692, 1.853, 5.484], [0.526, 1.777, 10.875], [1.604, 4.09, 9.568], [9.042, 3.619, 8.067], [3.614, 4.779, 5.584], [7.008, 1.477, 5.284], [5.096, 0.559, 10.14], [8.846, 6.849, 5.542], [1.961, 3.592, 12.052], [0.004, 4.826, 14.332], [8.65, 8.45, 7.693], [5.913, 5.393, 8.801], [3.659, 0.66, 9.418], [8.844, 3.012, 15.406], [10.286, 3.654, 15.541], [5.723, 1.772, 10.991], [6.743, 4.411, 9.871], [1.216, 2.889, 15.439], [5.893, 3.041, 10.014], [7.038, 2.917, 6.053], [7.838, 9.73, 9.873], [1.665, 5.462, 7.158], [4.743, 2.174, 12.205], [0.489, 6.006, 22.71], [9.969, 2.478, 19.057], [0.732, 4.06, 18.836], [8.129, 7.747, 20.701], [5.409, 0.751, 20.896], [0.292, 0.787, 13.722], [8.174, 2.495, 22.656], [4.938, 0.147, 16.882], [0.484, 2.506, 22.715], [3.377, 9.388, 17.363], [0.834, 7.88, 18.843], [8.854, 9.342, 17.218], [3.896, 5.884, 17.128], [0.482, 9.508, 22.716], [6.881, 4.246, 22.283], [5.975, 7.868, 18.695], [6.852, 1.729, 17.019], [5.357, 9.308, 14.203], [1.907, 2.454, 18.892], [9.952, 9.44, 19.087], [8.129, 4.244, 20.698], [8.174, 9.492, 22.662], [5.408, 4.251, 20.893], [1.631, 7.757, 22.287], [0.159, 0.754, 20.899], [0.768, 0.78, 18.594], [2.879, 7.762, 20.7], [10.359, 4.46, 16.991], [4.701, 9.5, 19.076], [8.129, 0.743, 20.703], [5.408, 7.754, 20.895], [7.751, 7.476, 17.793], [3.405, 2.757, 17.53], [0.157, 7.756, 20.9], [4.293, 2.502, 21.182], [6.88, 7.747, 22.286], [7.244, 9.739, 18.444], [2.272, 9.26, 15.579], [1.629, 0.756, 22.29], [8.178, 5.991, 22.656], [9.544, 2.501, 21.185], [7.346, 4.546, 17.499], [5.732, 2.5, 22.71], [2.925, 9.508, 22.661], [4.632, 2.286, 18.966], [4.747, 4.088, 16.64], [8.746, 5.817, 17.428], [1.383, 7.51, 15.495], [6.186, 0.159, 15.325], [3.301, 1.301, 14.321], [10.228, 5.998, 19.068], [6.029, 0.805, 18.542], [2.88, 4.254, 20.697], [2.93, 6.006, 22.651], [2.927, 2.509, 22.659], [9.546, 6.0, 21.184], [2.603, 5.942, 15.466], [2.341, 7.406, 17.549], [2.514, 4.6, 17.902], [9.542, 9.503, 21.188], [6.878, 0.746, 22.288], [1.935, 9.573, 18.792], [5.736, 6.0, 22.707], [4.297, 6.003, 21.179], [4.783, 6.213, 18.988], [0.158, 4.251, 20.899], [10.349, 7.787, 17.013], [2.499, 0.906, 17.13], [1.634, 4.254, 22.285], [4.292, 9.504, 21.186], [5.731, 9.499, 22.714], [2.88, 0.76, 20.704], [2.149, 4.68, 13.638], [0.196, 10.49, 11.806], [6.888, 3.528, 15.819], [8.502, 5.947, 15.496], [3.967, 8.15, 12.26], [10.376, 0.291, 16.875], [6.686, 4.459, 14.022], [7.91, 9.82, 15.603], [5.78, 2.011, 14.605], [1.527, 0.772, 15.095], [4.854, 7.829, 17.003], [10.309, 7.428, 14.322]]}, "structure_after_r2SCAN": {"cell_angstrom": [10.5, 10.5, 28.0], "elements": "O O Si O O Si O O O O Si Si O Si O O Si Si Si O Si O O O Si Si O O O O Si Si O O O O Si O O O O O Si O Si Si O Si O O O O Si O O O O O O O O Si O Si Si Si O O Si O O O O O Hf O O O O O O Hf Hf Hf Hf O Hf Hf O O O O O O O Hf O Hf O O O O O O Hf O Hf Hf O O Hf O Hf O O O O O Hf Hf Hf O O Hf O O O Hf O O O Hf Hf O O Hf O O O O Hf Hf O O Zr Zr Zr O O O O O O Zr O O", "tags": "100111001101111001110010100101000110100000010100001100010110011111110101211221212111122111112222212112211222112221221111111122221112212212112222111111111111", "positions_angstrom": [[8.8, 6.147, 12.819], [4.109, 6.675, 7.413], [1.584, 4.051, 7.936], [9.133, 10.144, 12.219], [6.884, 5.249, 11.316], [1.912, 2.938, 10.634], [2.352, 7.379, 5.659], [8.678, 5.124, 7.553], [7.27, 1.223, 11.456], [8.293, 3.835, 9.531], [1.629, 8.667, 6.38], [7.214, 5.671, 12.845], [2.433, 6.707, 13.095], [1.737, 8.804, 9.575], [6.732, 9.147, 11.983], [1.655, 8.47, 8.006], [7.398, 9.168, 8.469], [2.732, 7.961, 12.053], [7.791, 10.178, 11.372], [3.168, 2.103, 10.022], [3.836, 0.393, 6.238], [2.869, 3.189, 7.468], [4.271, 3.926, 13.946], [0.127, 3.354, 7.772], [4.736, 2.394, 13.786], [7.943, 5.652, 6.189], [7.91, 9.407, 5.369], [2.345, 7.589, 10.512], [6.96, 10.434, 7.549], [2.805, 10.012, 9.849], [5.672, 6.67, 7.832], [6.789, 10.482, 5.928], [5.194, 10.15, 5.688], [0.368, 9.329, 10.19], [6.287, 6.927, 13.306], [5.534, 3.272, 6.594], [9.74, 6.288, 14.095], [0.074, 8.82, 5.892], [6.182, 8.06, 8.528], [6.534, 6.389, 6.501], [7.602, 4.289, 5.317], [2.514, 9.981, 5.986], [3.943, 3.288, 6.238], [1.909, 9.224, 12.606], [9.007, 8.393, 6.095], [5.716, 8.4, 12.947], [3.984, 0.674, 7.843], [2.973, 6.073, 6.407], [8.116, 2.613, 7.219], [3.692, 1.853, 5.484], [0.761, 1.849, 10.92], [1.66, 4.14, 9.562], [9.042, 3.619, 8.067], [3.614, 4.779, 5.584], [7.008, 1.477, 5.284], [5.21, 0.578, 10.086], [8.846, 6.849, 5.542], [2.229, 3.729, 12.035], [0.356, 4.994, 14.273], [8.65, 8.45, 7.693], [5.913, 5.393, 8.801], [3.746, 0.724, 9.418], [9.234, 3.131, 15.368], [10.657, 3.813, 15.468], [5.838, 1.776, 10.964], [6.79, 4.468, 9.885], [1.584, 3.052, 15.327], [5.889, 3.148, 10.132], [7.038, 2.917, 6.053], [7.949, 9.714, 9.848], [1.665, 5.462, 7.158], [4.892, 1.974, 12.26], [0.963, 6.122, 22.679], [10.394, 2.591, 19.02], [1.126, 4.177, 18.778], [8.604, 7.863, 20.67], [5.883, 0.868, 20.866], [0.666, 0.843, 13.73], [8.648, 2.611, 22.625], [5.329, 0.237, 16.859], [0.958, 2.622, 22.684], [3.757, 9.474, 17.336], [1.225, 7.977, 18.757], [9.243, 9.456, 17.193], [4.288, 5.979, 17.102], [0.956, 9.624, 22.686], [7.356, 4.362, 22.252], [6.375, 7.984, 18.65], [7.23, 1.827, 16.966], [5.599, 9.349, 14.27], [2.321, 2.585, 18.881], [10.361, 9.556, 19.044], [8.604, 4.36, 20.667], [8.648, 9.608, 22.631], [5.883, 4.368, 20.862], [2.106, 7.873, 22.257], [0.633, 0.87, 20.868], [1.211, 0.888, 18.585], [3.354, 7.879, 20.67], [10.763, 4.595, 16.93], [5.109, 9.609, 19.047], [8.604, 0.859, 20.672], [5.883, 7.871, 20.864], [8.162, 7.608, 17.764], [3.822, 2.852, 17.513], [0.631, 7.872, 20.87], [4.768, 2.618, 21.151], [7.354, 7.863, 22.255], [7.656, 9.858, 18.44], [2.615, 9.371, 15.575], [2.104, 0.872, 22.26], [8.653, 6.107, 22.625], [10.019, 2.617, 21.154], [7.749, 4.681, 17.428], [6.207, 2.616, 22.679], [3.399, 9.624, 22.63], [5.058, 2.404, 18.942], [5.136, 4.177, 16.595], [9.148, 5.953, 17.359], [1.775, 7.61, 15.322], [6.53, 0.232, 15.276], [3.692, 1.443, 14.569], [10.632, 6.113, 19.025], [6.425, 0.904, 18.496], [3.354, 4.37, 20.666], [3.404, 6.123, 22.62], [3.401, 2.626, 22.628], [10.021, 6.116, 21.153], [2.976, 6.014, 15.46], [2.754, 7.512, 17.507], [2.928, 4.701, 17.886], [10.017, 9.619, 21.157], [7.352, 0.863, 22.257], [2.34, 9.658, 18.787], [6.21, 6.116, 22.676], [4.771, 6.119, 21.148], [5.205, 6.319, 18.96], [0.633, 4.367, 20.868], [10.751, 7.911, 16.928], [2.887, 0.997, 17.175], [2.108, 4.37, 22.255], [4.766, 9.62, 21.155], [6.206, 9.616, 22.683], [3.354, 0.877, 20.673], [2.528, 4.752, 13.647], [0.505, 10.546, 11.807], [7.275, 3.616, 15.783], [8.888, 6.116, 15.445], [4.318, 8.228, 12.189], [10.795, 0.424, 16.847], [7.056, 4.561, 14.004], [8.249, 9.906, 15.6], [6.19, 2.09, 14.538], [1.83, 0.876, 15.157], [5.258, 7.93, 16.975], [10.64, 7.596, 14.22]]}, "run_times": ["melt and quench of 2 cells with the learned potential PET-MAD, 64 runs (156 atoms): 1,876 to 5,556 s each on 4 vCPUs (AMD EPYC, Intel Xeon).", "r²SCAN relaxation, 128 runs (156 atoms): 100 to 693 s each on 16 vCPUs (AMD EPYC, Intel Xeon).", "HSE06 single point, 4 runs (156 atoms): 367 to 879 s each on 16 vCPUs (AMD EPYC, Intel Xeon)."]}